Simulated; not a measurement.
{"formula": "Sn6SiO8", "space_group": "F-43m", "property": "surface energy and band edges", "of": {"face": "(1 1 1)", "terminations": ["half a plane of O, with 3 Sn at 1.39 Å beneath it as cut", "half a plane of O, with O at 1.29 Å and Sn3Si at 1.69 Å beneath it as cut"]}, "method": {"name": "r²SCAN on a slab", "program": "dft"}, "notes": ["The cut leaves half of one plane on each side, and a face that ends in a whole plane can have very different values.", "The cut breaks 3.2 Sn–O (2.47 Å) and 1.1 Si–O (1.65 Å) bonds per nm², for the two new faces together.", "The slab's two sides differ, so its energy and stress are their means, and any pair of numbers is in the order of the terminations.", "The slab is bare and stoichiometric. A learned potential (PET-OMat) chose its cut.", "The values leave out spin–orbit coupling.", "The remaining notes are on the crystal's structure and ground state.", "The gap in r²SCAN is typically 20 to 30% too narrow, by our tests."], "caution": "Some of these results are doubtful; see the notes after them.", "values": {"mean_surface_energy_J_per_m2": null, "ionisation_energy_eV": null, "electron_affinity_eV": null}, "structure": {"cell": {"a": 10.358}, "sites": [["Sn", "24f", 0.2411, 0, 0], ["Si", "4c", 0.25, 0.25, 0.25], ["O", "16e", 0.1579, 0.1579, 0.1579], ["O", "16e", 0.8964, 0.8964, 0.8964]], "relaxed_in": "r²SCAN", "starting_structure": "a calculated one from the Open Quantum Materials Database", "slab": {"atoms": 90, "thickness_A": 17.9, "surface_cell": {"a": 7.32, "b": 12.69, "gamma": 90.0}}}, "ground_state": {"method": "r²SCAN", "program": "dft", "energy_above_hull_meV_per_atom": 54, "magnetic_order": "none"}, "notes_on_the_results": {"notes": ["As cut, the slab has an electric field inside, from a polar cut or from charge that passes between its sides, and it wasn't relaxed. Another termination of this face needn't have one. Such a field tilts a slab's levels, and makes its energy depend on its thickness. So its figures are unreliable, and none is given as a value.", "The remaining notes are on the crystal's structure and ground state.", "Another structure of this formula, a measured one (COD 9010609) in space group P6_3mc, lies 9 meV per atom below the crystal."], "on_the_method": {"known_error": "None applies, since it gives no value."}}, "run_times": {"this_property": ["The learned potential PET-OMat, first guess at the structure, which DFT may not use (15 atoms): 9 s on 4 vCPUs (AMD EPYC).", "The learned potential PET-OMat, screening and relaxations of candidate slabs, 5 runs (at most 128 atoms): from 2.0 min (1 face) to 6.1 min (7 faces) on 16 vCPUs, summing to 17 min.", "r²SCAN relaxation in a fixed cell, 8 runs (cell with vacuum): from 11 s (30 atoms, 9 k-points, 6 steps) to 4.2 min (120 atoms, 4 k-points, 14 steps) on 16 vCPUs (AMD EPYC), summing to 9.2 min.", "r²SCAN single point, 16 runs: from 10 s (15 atoms, 45 k-points) to 2.5 min (15 atoms, 704 k-points) on 4 vCPUs (AMD EPYC), summing to 10 min.", "r²SCAN single point, 15 runs: from 12 s (15 atoms, 99 k-points) to 9.4 min (120 atoms, 32 k-points, cell with vacuum) on 16 vCPUs (AMD EPYC), summing to 38 min.", "r²SCAN single point with band energies, 4 runs (cell with vacuum): from 19 s (45 atoms, 9 k-points, bands at 11 k-points) to 3.8 min (120 atoms, 4 k-points, bands at 14 k-points) on 16 vCPUs, summing to 6.4 min.", "r²SCAN single point with band energies, 2 runs (15 atoms, bands at 1 k-point): 9 s (3×3×3 k-mesh) and 10 s (4×4×4 k-mesh) on 4 vCPUs (AMD EPYC).", "HSE06 single point (15 atoms, 4×4×4 k-mesh): 21 s on 16 vCPUs (AMD EPYC).", "HSE06 single point, 3 runs (cell with vacuum): from 3.0 min (30 atoms, 4 k-points) to 13 min (45 atoms, 4 k-points) on 16 vCPUs (AMD EPYC), summing to 23 min.", "Together these used 26 vCPU-hours.", "These runs were for 7 cuts of its faces together."]}}